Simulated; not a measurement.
{"formula": "Sr2Au2Sn", "space_group": "C2/c", "property": "Bader charges", "method": {"name": "r²SCAN, with Bader's analysis of the density", "program": "our DFT code", "known_error": "In our tests on over 100 crystals, our DFT code's and VASP's mean charges of an element differed by 0.01 e in the median, and by about 0.3 e at most, in perchlorates, where our DFT code's match a calculation with all the electrons."}, "notes": ["A Bader charge is not an oxidation state: in a salt it's usually smaller, and in an alloy it also counts how the atoms share the space.", "Our own script averages the atoms' charges, and gives any maximum of the density on a bond between two like atoms of a non-metal or metalloid to those atoms.", "Electrons between the atoms, as in an electride, count as an atom's unless the density has a maximum there.", "The values leave out spin–orbit coupling."], "structure": {"cell": {"a": 10.811, "b": 6.014, "c": 8.672, "beta": 105.32}, "sites": [["Sr", "8f", 0.1504, 0.145, 0.1504], ["Au", "8f", 0.1372, 0.3674, 0.4909], ["Sn", "4e", 0, 0.6678, 0.25]], "relaxed_in": "r²SCAN", "starting_structure": "a calculated one from the Alexandria database"}, "values": {"mean_charges_e": {"Sr": 1.38, "Au": -1.08, "Sn": -0.6}, "mean_basin_volumes_Å3": {"Sr": 20.0, "Au": 30.7, "Sn": 34.5}}, "ground_state": {"method": "r²SCAN", "program": "our DFT code", "energy_above_hull_meV_per_atom": 21, "magnetic_order": "none"}, "notes_on_the_results": {"notes": ["The remaining notes are on the crystal's structure and ground state.", "Another structure of this formula, one from Alexandria in space group Immm, lies 8 meV per atom below the crystal."]}, "run_times": {"this_property": ["Our DFT code, r²SCAN single point with Bader charges (10 atoms, 320 k-points): 12 s on 16 vCPUs (AMD EPYC)."]}}